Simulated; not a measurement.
{"formula": "RbAg5Cl8", "space_group": "P-1", "property": "Bader charges", "method": {"name": "r²SCAN+rVV10, with Bader's analysis of the density", "program": "our DFT code", "known_error": "In our tests on over 100 crystals, our DFT code's and VASP's mean charges of an element differed by 0.01 e in the median, and by about 0.3 e at most, in perchlorates, where our DFT code's match a calculation with all the electrons."}, "notes": ["Sites are numbered by element in the order of the structure's list, and are given only where an element's atoms differ by 0.05 e or more.", "A Bader charge is not an oxidation state: in a salt it's usually smaller, and in an alloy it also counts how the atoms share the space.", "Our own script averages the atoms' charges, and gives any maximum of the density on a bond between two like atoms of a non-metal or metalloid to those atoms.", "The remaining notes are on the crystal's structure and ground state.", "r²SCAN+rVV10 can choose the wrong magnetic order, or give one to a crystal that really has none."], "caution": "The crystal's structure or ground state is in some doubt; see the notes after the results.", "structure": {"cell": {"a": 4.042, "b": 8.962, "c": 9.667, "alpha": 75.17, "beta": 78.6, "gamma": 86.34}, "sites": [["Rb", "1a", 0, 0, 0], ["Ag", "1e", 0.5, 0.5, 0], ["Ag", "2i", 0.0915, 0.4614, 0.6862], ["Ag", "2i", 0.21, 0.8382, 0.5889], ["Cl", "2i", 0.1298, 0.6736, 0.8457], ["Cl", "2i", 0.2849, -0.0047, 0.3253], ["Cl", "2i", 0.2956, 0.3398, 0.4715], ["Cl", "2i", 0.4638, 0.6948, 0.1508]], "relaxed_in": "r²SCAN+rVV10", "starting_structure": "a calculated one from the Alexandria database"}, "values": {"mean_charges_e": {"Rb": 0.88, "Ag": 0.71, "Cl": -0.56}, "charges_of_unlike_sites_e": {"Ag1": 0.75, "Ag2": 0.66, "Ag3": 0.75, "Cl1": -0.52, "Cl2": -0.56, "Cl3": -0.54, "Cl4": -0.6}, "mean_basin_volumes_Å3": {"Rb": 29.1, "Ag": 17.9, "Cl": 26.7}}, "ground_state": {"method": "r²SCAN+rVV10", "program": "our DFT code", "energy_above_hull_meV_per_atom": 40, "magnetic_order": "antiferromagnetic"}, "notes_on_the_results": {"notes": ["The remaining notes are on the crystal's structure and ground state.", "In r²SCAN+rVV10, a gap as narrow as this crystal's is often half the real one, or less."]}, "run_times": {"this_property": ["Our DFT code, r²SCAN+rVV10 single point with Bader charges (14 atoms, 288 k-points, spin-polarised): 5.6 min on 16 vCPUs (Intel Xeon)."]}}